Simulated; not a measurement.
{"formula": "Sr4MgTi3O12", "space_group": "Im-3m", "property": "magnetic ground state among collinear orders", "method": {"name": "r²SCAN", "program": "dft", "known_error": "On oxides and halides that come out as metals without a U in our tests, it told rightly whether a magnet has a net moment or is an antiferromagnet in 25 of 44, and gave moments to 32 of 38 that have no magnetic order. Its competing phases and elements may have used any of our builds. Put on one zero, their energies agreed within 0.13 meV per atom in nine of ten, but about one magnetic run in fifty ended in another state."}, "notes": ["The moments are spins alone, and a site's is that within a sphere whose radius is about 0.4 of its atom's shortest bond.", "A label such as O1 counts that element's sites, in the structure's order.", "r²SCAN can give a metal moments that are too large, or that the real one lacks, and can choose the wrong order."], "caution": "Some of these results are doubtful; see the notes after them.", "structure": {"cell": {"a": 7.869}, "sites": [["Sr", "8c", 0.25, 0.25, 0.25], ["Mg", "2a", 0, 0, 0], ["Ti", "6b", 0, 0.5, 0.5], ["O", "12d", 0.25, 0, 0.5], ["O", "12e", 0.2584, 0, 0]], "relaxed_in": "r²SCAN", "starting_structure": "a calculated one from the Alexandria database"}, "values": {"magnetic_order": "ferromagnetic", "kind_of_order_is_decided_in_this_method": false, "net_moment_μB_per_formula_unit": 2.0, "magnetisation_T": 0.096, "site_moments_μB": {"Ti": -0.04, "O1": 0.16, "O2": 0.19}, "spin_polarisation_at_fermi_level_percent": -92, "whole_band_gap_of_the_insulating_spin_eV": 3.33, "list_of_orders": [{"order": "parallel spins", "energy_meV_per_magnetic_atom": 0}, {"order": "no moments", "energy_meV_per_magnetic_atom": 2.3}]}, "ground_state": {"method": "r²SCAN", "program": "dft", "energy_above_hull_meV_per_atom": 81}, "notes_on_the_results": {"notes": ["By their coarse meshes of k-points, the list's energies can be several meV off.", "The polarisation is averaged over about 0.1 eV, and is negative since it favours the minority spin.", "The magnetic order is undecided, since a rougher run with opposed spins, which are slight within the atomic spheres, ended near or below parallel spins and wasn't followed up. The values are for the lowest of the other states.", "No state is clearly lower than this one, of those found from nine collinear starts. The list's distances and energies, per O, are from rougher runs with fewer k-points, on the structure relaxed from parallel spins. With the full k-points, and relaxed only where that promised a gain, the best other state lies 4.2 meV per O higher. One rougher run, whose opposed spins are slight within the atomic spheres, ended 3.9 meV per O above parallel spins, and isn't counted among the other states. So parallel spins may lead by less or not at all.", "The ground state's Fermi level lies about 0.4 eV below a gap of about 2.8 eV, with 2 holes between them for every 20 atoms. It is a half-metal, with its gap in the majority spin. The polarisation's average reaches an edge of that gap, so the polarisation isn't a half-metal's 100% in the other spin, and the crystal may only be near one. The crystal's carriers and moments are those of holes in its anions' p bands. A functional without exact exchange spreads such holes too far, and so can a hybrid on the same symmetric structure. A real crystal would probably trap them, on single anions or in bonds between two, and not be a magnetic metal."]}}